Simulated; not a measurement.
{"material": "amorphous SiO₂/largely crystalline HfO₂ with an oxide layer of 75% Lu and 25% Ho", "family": "dipole layers between amorphous silica and largely crystalline hafnia", "design": {"dopant": "Ho", "codopant": "Lu", "share": 75}, "added_cations_1e14_per_cm2": {"Ho": 1.81, "Lu": 5.44}, "method": "Learned potentials made this structure. NEP89 quenched the two films, and PET-MAD relaxed them, and then, with every mass set to 25 u, melted the middle of the stack at 5000 K, held it at 3200 K for 4.5 ps, cooled it to 1400 K in 9 ps and then to 100 K, and relaxed it. r²SCAN in our DFT code at 500 eV (PAW, Γ point, dipole correction) then relaxed it for up to 12 steps, towards 0.12 eV/Å. Atoms tagged 0 stayed where the potentials put them, and those tagged 2 moved as one body. The undoped stacks' and crystalline oxides' values were calculated beforehand in our DFT code, with the same PAW files. A threshold shift is the vacuum step of a blank, which is the same stack with a layer of HfO₂, less this stack's. The learned potential is poor for open 4f shells, so it melted Y in place of Ho, and only the DFT relaxation tells the two apart. There Ho is trivalent, with its 4f electrons held in the core, so their levels are left out of the gap.", "check_against_measurements": "This method missed its check: for six elements, differences between mean shifts were 0.32 V off, where 0.25 was allowed and predicting no change gives 0.44. That supports a large change's direction, and not its size. The other quantities are unchecked. No measured shift was compared for Ho. No measured shift was compared for Lu.", "limits": "There is no silicon channel, gate metal or fixed charge, and the layer was put at the interface by hand. The potentials have no explicit long-range electrostatics. PET-MAD's energies favour large dipoles more than r²SCAN's do, so it probably exaggerates differences between layers. The slab's free faces can set its gap. The melt's height is fixed by an assumed volume for each oxide, which the added thickness mostly repeats.", "note": "This is one small glass. Its step scatters from glass to glass by 0.6 to 1.2 V, depending on the layer, so only the mean of many is a prediction. A state's shares are as our DFT code divides it among the atoms, and another division would give other shares.", "caution": "Some of these results are doubtful; see the notes after them.", "zero_of_the_shifts": "The blank only adds HfO₂ to HfO₂, which should shift nothing, yet its vacuum step lies 0.26 ± 0.05 V from that of the stack with no layer, for an unknown cause. So the zero of these shifts is unsure by about that much, and those from the blank were mostly more negative than the measured ones. This layer's mean shift is negative from the blank and positive from the stack with no layer, so the calculation doesn't show which way it moves a threshold.", "threshold_shift_of_all_cells_V": {"mean": -0.136, "standard_error": 0.077, "cells": 128, "mean_from_the_stack_with_no_layer": 0.129}, "r2SCAN": {"vacuum_step_hafnia_less_silica_eV": -1.944, "slab_gap_eV": 3.616, "highest_filled_state_shares": {"O": 0.94, "Si": 0.03, "Hf": 0.01, "Ho": 0.01, "Lu": 0.02}, "lowest_empty_state_shares": {"O": 0.43, "Si": 0.0, "Hf": 0.57, "Ho": 0.0, "Lu": 0.0}, "threshold_shift_V": 0.269, "largest_force_left_eV_per_angstrom": 0.063, "dopants": {"Ho": {"effective_coordination_number": 5.03, "oxygen_bond_angstrom": 2.211, "share_of_its_oxygens_on_Si": 0.55, "share_of_its_oxygens_on_Hf": 0.55}, "Lu": {"effective_coordination_number": 6.28, "oxygen_bond_angstrom": 2.266, "share_of_its_oxygens_on_Si": 0.44, "share_of_its_oxygens_on_Hf": 0.63}}, "Si_O_Si_bridges": 41, "oxygens_on_one_Si": 14, "O_O_bonds": 0}, "structure_from_the_learned_potentials": {"cell_angstrom": [10.5, 10.5, 29.0], "elements": "O O O Si O O O Si Si Si O O O O Si O O O O O O O O O O Si Si O O O Si Si O Si O O Si O O O Si Si Si O Si O O Si O O O O O O O O Si O Si O O Si Si O Si O Si Si O Si O O O Hf O O Hf O O Hf O O O Hf O O Hf Hf Hf O O Hf Hf O O O Hf Hf O O O O O O O Hf O Hf Hf Hf O O O O O O O Hf O O Hf O O Hf O Hf O O O Hf Hf O Hf O O O O O O O O Hf Hf O O O O O Ho Lu O Lu O O O O O O Ho Lu Lu Lu Lu O", "tags": "10011101101011011000001010011010111000100000101001110010001011000011011122122111111212222111221121222212211112121222111122112111111121211222212111111111111111111111", "positions_angstrom": [[5.756, 5.205, 16.83], [8.244, 7.063, 5.064], [1.873, 1.411, 6.883], [4.037, 4.281, 11.862], [3.724, 7.825, 11.227], [2.183, 6.165, 10.064], [1.326, 9.439, 7.152], [6.619, 4.411, 10.594], [9.877, 2.741, 9.483], [7.905, 9.722, 8.359], [7.21, 4.82, 14.796], [9.821, 8.393, 6.342], [6.915, 0.97, 11.767], [0.462, 2.789, 10.683], [4.308, 3.884, 6.272], [9.288, 1.97, 12.572], [5.899, 3.218, 9.746], [9.495, 9.501, 8.689], [7.973, 9.884, 5.148], [5.726, 4.216, 5.549], [7.394, 2.097, 5.416], [3.8, 10.243, 7.377], [10.478, 2.29, 18.548], [7.485, 3.846, 7.465], [7.297, 5.452, 9.518], [7.238, 3.66, 5.852], [0.405, 1.994, 6.632], [0.298, 3.992, 13.225], [7.627, 3.634, 11.601], [1.698, 5.361, 7.619], [3.434, 9.429, 11.025], [2.68, 9.256, 8.0], [3.489, 3.812, 10.413], [0.298, 2.609, 12.31], [8.641, 1.83, 10.02], [7.784, 0.582, 7.478], [1.443, 4.853, 6.088], [3.001, 4.612, 5.578], [3.846, 3.135, 12.961], [8.394, 4.509, 5.074], [8.338, 4.94, 8.323], [3.43, 1.327, 7.273], [1.965, 6.646, 8.558], [0.536, 7.417, 8.615], [6.36, 10.081, 11.099], [4.382, 4.26, 7.876], [9.49, 4.28, 9.234], [0.031, 8.687, 7.745], [7.431, 8.528, 7.321], [2.543, 9.596, 9.633], [1.446, 1.672, 12.835], [2.958, 9.877, 12.516], [0.649, 3.451, 5.995], [0.347, 5.81, 5.285], [7.085, 9.74, 9.709], [4.195, 2.248, 6.185], [9.213, 5.822, 5.6], [9.158, 5.789, 7.227], [5.752, 4.315, 15.41], [9.852, 1.128, 5.752], [2.095, 6.279, 15.344], [0.237, 0.993, 15.358], [8.248, 0.815, 5.924], [3.086, 7.684, 7.939], [8.273, 8.459, 5.905], [10.147, 2.132, 8.028], [2.493, 6.777, 11.526], [4.385, 3.308, 9.183], [3.798, 1.894, 8.745], [8.072, 2.063, 11.515], [3.029, 5.463, 12.394], [5.478, 5.028, 11.582], [9.187, 1.099, 21.66], [5.263, 9.936, 22.361], [8.461, 3.903, 17.045], [3.989, 2.793, 23.559], [5.462, 6.256, 22.049], [2.757, 9.801, 19.262], [9.552, 7.895, 21.136], [9.165, 3.897, 18.982], [2.317, 2.897, 19.722], [8.302, 5.679, 18.962], [1.573, 1.999, 15.42], [2.882, 7.819, 23.305], [0.393, 0.231, 16.908], [1.095, 4.469, 21.866], [5.356, 2.723, 22.018], [7.816, 1.056, 23.197], [0.425, 6.465, 21.848], [8.237, 10.206, 16.897], [8.021, 1.916, 18.823], [6.562, 0.622, 19.569], [2.642, 4.472, 23.168], [3.443, 9.774, 23.754], [9.089, 3.849, 21.207], [7.16, 7.076, 21.02], [0.024, 2.667, 22.125], [9.56, 0.454, 18.472], [6.062, 8.204, 22.85], [6.911, 6.044, 23.546], [3.849, 4.376, 21.523], [6.377, 4.442, 21.642], [7.319, 7.919, 15.422], [8.776, 9.577, 23.159], [1.188, 8.414, 22.396], [5.994, 8.365, 13.976], [0.03, 10.13, 14.508], [3.407, 1.27, 19.568], [8.298, 7.672, 19.383], [8.038, 7.678, 22.72], [9.632, 6.327, 15.689], [9.185, 2.726, 23.678], [4.562, 6.161, 19.776], [1.512, 2.802, 23.731], [1.613, 6.227, 23.61], [1.166, 0.81, 22.19], [2.83, 1.31, 17.644], [6.189, 9.291, 16.836], [5.829, 10.018, 14.956], [2.508, 6.912, 18.152], [10.274, 9.906, 21.597], [3.916, 7.846, 21.647], [5.274, 9.639, 20.211], [1.606, 3.011, 17.496], [6.2, 0.113, 23.936], [2.847, 5.005, 19.65], [4.294, 4.815, 14.897], [8.131, 9.801, 19.635], [5.852, 0.545, 17.717], [3.693, 7.992, 19.54], [2.383, 9.77, 17.151], [6.551, 8.886, 12.155], [7.949, 4.37, 23.044], [4.295, 7.636, 14.573], [6.48, 0.995, 21.632], [1.953, 6.6, 20.526], [0.505, 4.833, 18.631], [6.71, 2.808, 23.527], [9.341, 6.102, 23.056], [3.866, 0.997, 21.683], [4.068, 6.084, 23.568], [0.771, 6.288, 16.994], [2.742, 1.192, 23.329], [0.258, 10.14, 19.744], [1.407, 7.418, 12.48], [0.765, 4.296, 16.094], [9.723, 7.699, 17.907], [1.181, 8.335, 16.285], [3.233, 1.147, 13.796], [7.689, 6.044, 16.808], [9.417, 1.966, 15.416], [9.532, 8.712, 15.885], [5.173, 2.19, 19.863], [3.029, 4.425, 17.671], [5.766, 2.712, 15.53], [4.795, 10.28, 10.758], [4.299, 8.584, 17.444], [2.977, 10.093, 15.337], [7.422, 1.904, 16.533], [3.957, 6.367, 16.488], [2.223, 4.425, 14.307], [2.212, 8.347, 14.22], [9.384, 4.19, 14.922], [6.849, 7.786, 18.011]]}, "structure_after_r2SCAN": {"cell_angstrom": [10.5, 10.5, 29.0], "elements": "O O O Si O O O Si Si Si O O O O Si O O O O O O O O O O Si Si O O O Si Si O Si O O Si O O O Si Si Si O Si O O Si O O O O O O O O Si O Si O O Si Si O Si O Si Si O Si O O O Hf O O Hf O O Hf O O O Hf O O Hf Hf Hf O O Hf Hf O O O Hf Hf O O O O O O O Hf O Hf Hf Hf O O O O O O O Hf O O Hf O O Hf O Hf O O O Hf Hf O Hf O O O O O O O O Hf Hf O O O O O Ho Lu O Lu O O O O O O Ho Lu Lu Lu Lu O", "tags": "10011101101011011000001010011010111000100000101001110010001011000011011122122111111212222111221121222212211112121222111122112111111121211222212111111111111111111111", "positions_angstrom": [[5.944, 5.38, 16.744], [8.244, 7.063, 5.064], [1.873, 1.411, 6.883], [4.072, 4.34, 11.831], [3.768, 7.86, 11.18], [2.183, 6.188, 10.071], [1.326, 9.439, 7.152], [6.631, 4.439, 10.562], [9.903, 2.759, 9.477], [7.905, 9.722, 8.359], [7.39, 5.104, 14.696], [9.821, 8.393, 6.342], [6.946, 1.034, 11.771], [0.511, 2.845, 10.65], [4.308, 3.884, 6.272], [9.336, 2.083, 12.564], [5.909, 3.228, 9.738], [9.495, 9.501, 8.689], [7.973, 9.884, 5.148], [5.726, 4.216, 5.549], [7.394, 2.097, 5.416], [3.8, 10.243, 7.377], [10.655, 2.52, 18.528], [7.485, 3.846, 7.465], [7.297, 5.483, 9.489], [7.238, 3.66, 5.852], [0.405, 1.994, 6.632], [0.444, 4.074, 13.18], [7.642, 3.683, 11.571], [1.698, 5.361, 7.619], [3.469, 9.461, 10.991], [2.68, 9.256, 8.0], [3.503, 3.839, 10.403], [0.355, 2.689, 12.278], [8.677, 1.85, 10.03], [7.784, 0.582, 7.478], [1.443, 4.853, 6.088], [3.001, 4.612, 5.578], [3.902, 3.209, 12.948], [8.394, 4.509, 5.074], [8.338, 4.94, 8.323], [3.43, 1.327, 7.273], [1.965, 6.646, 8.558], [0.536, 7.417, 8.615], [6.394, 10.15, 11.094], [4.382, 4.26, 7.876], [9.491, 4.292, 9.232], [0.031, 8.687, 7.745], [7.431, 8.528, 7.321], [2.555, 9.623, 9.624], [1.459, 1.691, 12.783], [2.977, 9.915, 12.468], [0.649, 3.451, 5.995], [0.347, 5.81, 5.285], [7.087, 9.774, 9.702], [4.195, 2.248, 6.185], [9.213, 5.822, 5.6], [9.158, 5.789, 7.227], [5.96, 4.52, 15.301], [9.852, 1.128, 5.752], [2.265, 6.421, 15.316], [0.42, 1.209, 15.292], [8.248, 0.815, 5.924], [3.086, 7.684, 7.939], [8.273, 8.459, 5.905], [10.147, 2.132, 8.028], [2.529, 6.83, 11.511], [4.393, 3.307, 9.179], [3.798, 1.894, 8.745], [8.11, 2.121, 11.517], [3.08, 5.525, 12.373], [5.5, 5.085, 11.535], [9.335, 1.354, 21.594], [5.412, 10.191, 22.295], [8.629, 4.126, 16.98], [4.138, 3.048, 23.492], [5.611, 6.512, 21.982], [2.926, 10.02, 19.182], [9.699, 8.153, 21.081], [9.326, 4.124, 18.912], [2.487, 3.106, 19.658], [8.507, 5.923, 18.916], [1.776, 2.204, 15.314], [3.031, 8.074, 23.239], [0.606, 0.498, 16.861], [1.243, 4.724, 21.799], [5.505, 2.978, 21.952], [7.965, 1.312, 23.13], [0.574, 6.72, 21.782], [8.421, 10.427, 16.85], [8.196, 2.159, 18.762], [6.736, 0.875, 19.507], [2.791, 4.727, 23.102], [3.592, 10.029, 23.687], [9.234, 4.094, 21.142], [7.31, 7.328, 20.955], [0.173, 2.922, 22.059], [9.743, 0.689, 18.411], [6.211, 8.46, 22.784], [7.06, 6.299, 23.48], [3.998, 4.631, 21.457], [6.526, 4.697, 21.575], [7.518, 8.113, 15.419], [8.925, 9.832, 23.093], [1.337, 8.669, 22.329], [6.175, 8.459, 13.97], [0.189, 10.321, 14.496], [3.589, 1.485, 19.494], [8.451, 7.927, 19.323], [8.186, 7.933, 22.654], [9.808, 6.536, 15.648], [9.334, 2.981, 23.612], [4.724, 6.393, 19.736], [1.66, 3.057, 23.664], [1.762, 6.483, 23.543], [1.315, 1.065, 22.124], [3.031, 1.532, 17.571], [6.338, 9.514, 16.783], [5.972, 10.136, 14.894], [2.686, 7.05, 18.12], [10.423, 10.162, 21.531], [4.065, 8.101, 21.581], [5.432, 9.908, 20.144], [1.779, 3.205, 17.451], [6.349, 0.368, 23.87], [2.994, 5.237, 19.582], [4.48, 4.971, 14.814], [8.314, 10.059, 19.6], [6.041, 0.778, 17.65], [3.831, 8.205, 19.479], [2.568, 10.004, 17.065], [6.632, 8.955, 12.136], [8.097, 4.625, 22.978], [4.467, 7.769, 14.555], [6.628, 1.25, 21.566], [2.122, 6.848, 20.484], [0.687, 5.054, 18.592], [6.859, 3.064, 23.46], [9.49, 6.357, 22.99], [4.015, 1.252, 21.616], [4.216, 6.34, 23.501], [0.935, 6.486, 16.955], [2.891, 1.448, 23.263], [0.433, 10.378, 19.688], [1.48, 7.492, 12.486], [0.904, 4.474, 16.069], [9.879, 7.945, 17.858], [1.366, 8.526, 16.263], [3.276, 1.218, 13.646], [7.851, 6.272, 16.776], [9.61, 2.19, 15.373], [9.688, 8.909, 15.836], [5.34, 2.43, 19.797], [3.211, 4.609, 17.607], [6.064, 2.924, 15.414], [4.824, 10.335, 10.77], [4.447, 8.785, 17.375], [3.14, 10.256, 15.244], [7.639, 2.12, 16.486], [4.132, 6.511, 16.451], [2.385, 4.502, 14.32], [2.366, 8.444, 14.195], [9.542, 4.427, 14.862], [6.994, 8.008, 17.976]]}, "notes_on_the_results": {"known_limit": "Where our DFT code holds a lanthanide's 4f shell in the core, it uses pslibrary's PAW files with an added f projector. That projector was set by agreement with VASP, so a repeat in VASP isn't wholly independent. "}, "run_times": ["melt and quench of 2 cells with the learned potential PET-MAD, 64 runs (164 atoms): 2,231 to 6,120 s each on 4 vCPUs (AMD EPYC, Intel Xeon).", "r²SCAN relaxation in our DFT code, 128 runs (164 atoms): 119 to 1,340 s each on 16 vCPUs (AMD EPYC, Intel Xeon).", "HSE06 single point in our DFT code, 4 runs (164 atoms): 562 to 1,025 s each on 16 vCPUs (AMD EPYC, Intel Xeon)."]}